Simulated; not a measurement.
{"material": "amorphous SiO₂/largely crystalline HfO₂ with an oxide layer of 50% Ba and 50% Nb", "family": "dipole layers between amorphous silica and largely crystalline hafnia", "design": {"dopant": "Ba", "codopant": "Nb", "share": 50}, "added_cations_1e14_per_cm2": {"Ba": 3.63, "Nb": 3.63}, "method": "Learned potentials made this structure. NEP89 quenched the two films, and PET-MAD relaxed them, and then, with every mass set to 25 u, melted the middle of the stack at 5000 K, held it at 3200 K for 4.5 ps, cooled it to 1400 K in 9 ps and then to 100 K, and relaxed it. r²SCAN at 500 eV (PAW, Γ point, dipole correction) then relaxed it for up to 12 steps, towards 0.12 eV/Å. Atoms tagged 0 stayed where the potentials put them, and those tagged 2 moved as one body. The undoped stacks' and crystalline oxides' values were calculated beforehand in the DFT code, with the same PAW files. A threshold shift is the vacuum step of a blank, which is the same stack with a layer of HfO₂, less this stack's.", "check_against_measurements": "This method missed its check: for six elements, differences between mean shifts were 0.32 V off, where 0.25 was allowed and predicting no change gives 0.44. That supports a large change's direction, and not its size. The other quantities are unchecked. No measured shift was compared for Ba. No measured shift was compared for Nb.", "limits": "There is no silicon channel, gate metal or fixed charge, and the layer was put at the interface by hand. The potentials have no explicit long-range electrostatics. PET-MAD's energies favour large dipoles more than r²SCAN's do, so it probably exaggerates differences between layers. The slab's free faces can set its gap. The melt's height is fixed by an assumed volume for each oxide, which the added thickness mostly repeats.", "note": "This is one small glass. Its step scatters from glass to glass by 0.6 to 1.2 V, depending on the layer, so only the mean of many is a prediction. A state's shares are as the DFT code divides it among the atoms, and another division would give other shares.", "zero_of_the_shifts": "The blank only adds HfO₂ to HfO₂, which should shift nothing, yet its vacuum step lies 0.26 ± 0.05 V from that of the stack with no layer, for an unknown cause. So the zero of these shifts is unsure by about that much, and those from the blank were mostly more negative than the measured ones.", "threshold_shift_of_all_cells_V": {"mean": -0.804, "standard_error": 0.074, "cells": 128, "mean_from_the_stack_with_no_layer": -0.539}, "r2SCAN": {"vacuum_step_hafnia_less_silica_eV": -2.215, "slab_gap_eV": 2.662, "highest_filled_state_shares": {"O": 0.93, "Si": 0.05, "Hf": 0.0, "Nb": 0.0, "Ba": 0.02}, "lowest_empty_state_shares": {"O": 0.33, "Si": 0.01, "Hf": 0.05, "Nb": 0.6, "Ba": 0.01}, "threshold_shift_V": 1.299, "largest_force_left_eV_per_angstrom": 0.286, "dopants": {"Ba": {"effective_coordination_number": 5.81, "oxygen_bond_angstrom": 2.743, "share_of_its_oxygens_on_Si": 0.62, "share_of_its_oxygens_on_Hf": 0.54}, "Nb": {"effective_coordination_number": 4.87, "oxygen_bond_angstrom": 1.939, "share_of_its_oxygens_on_Si": 0.36, "share_of_its_oxygens_on_Hf": 0.64}}, "Si_O_Si_bridges": 39, "oxygens_on_one_Si": 18, "O_O_bonds": 0}, "structure_from_the_learned_potentials": {"cell_angstrom": [10.5, 10.5, 30.0], "elements": "O O O O O O O O O O Si O O Si O Si O Si Si Si O O Si O Si Si O O O O O O O O O Si Si Si Si O O O O Si Si Si Si O O O O O O Si O Si Si Si O Si Si O O O Si O O O O O O O O O Hf O O Hf O O O O Hf Hf O Hf Hf O O O O O O O Hf Hf Hf O O O Hf O O O O Hf O O O O O Hf Hf O O O O Hf O O O Hf Hf O O Hf Hf O O O Hf O Hf O O Hf Hf O Hf O Hf O O O O O Nb Ba O O Ba O O O Nb O O Ba O O O O Ba Nb Nb O", "tags": "1111110101100110011011001100011111101000000011001010110101000101010000002122121222221111211211111221122111122212122222112121221122222111112122111111111111111111111111", "positions_angstrom": [[1.956, 5.433, 13.604], [7.212, 8.13, 17.696], [9.237, 10.006, 10.903], [1.24, 0.449, 10.249], [8.887, 6.925, 14.54], [0.278, 3.722, 14.934], [4.453, 9.65, 6.97], [7.556, 0.417, 13.009], [8.537, 1.467, 6.521], [7.816, 6.8, 10.382], [1.873, 6.86, 12.819], [7.376, 3.233, 5.208], [0.946, 4.693, 7.21], [3.351, 1.758, 12.95], [6.029, 0.412, 10.934], [6.876, 3.673, 9.132], [5.668, 2.308, 6.733], [3.891, 0.372, 17.3], [1.466, 2.091, 10.584], [7.638, 4.477, 6.249], [7.667, 4.404, 10.307], [7.004, 2.098, 9.451], [7.037, 1.801, 5.993], [3.736, 7.984, 9.029], [1.834, 4.116, 14.577], [10.359, 10.282, 9.729], [4.227, 7.091, 6.622], [0.634, 2.072, 6.802], [2.06, 8.692, 7.103], [6.436, 8.726, 10.169], [2.952, 2.129, 11.405], [2.392, 6.815, 11.271], [6.342, 6.392, 14.342], [0.323, 2.447, 11.625], [8.866, 2.734, 18.162], [10.15, 5.696, 7.234], [7.366, 7.587, 14.198], [1.544, 3.213, 7.539], [5.978, 0.838, 9.38], [6.539, 0.26, 5.616], [0.088, 8.867, 8.936], [5.784, 6.479, 8.599], [7.687, 3.846, 7.747], [4.573, 2.698, 7.859], [3.542, 9.32, 12.96], [3.668, 7.633, 10.614], [0.469, 8.68, 7.354], [9.09, 5.178, 6.108], [3.658, 9.072, 11.375], [5.279, 3.87, 8.774], [0.425, 7.586, 13.004], [10.352, 9.984, 6.578], [9.776, 5.406, 11.473], [6.297, 7.14, 10.001], [9.738, 0.863, 8.708], [10.19, 7.932, 14.416], [5.798, 6.813, 6.991], [8.883, 5.586, 10.211], [4.536, 1.378, 8.815], [9.944, 0.983, 7.108], [3.575, 8.362, 7.44], [8.164, 3.659, 15.731], [6.461, 5.6, 6.162], [2.468, 2.767, 13.913], [6.073, 9.755, 6.833], [4.483, 10.281, 18.692], [9.519, 5.755, 8.727], [6.605, 8.215, 6.681], [3.15, 3.108, 7.198], [6.627, 10.364, 8.249], [1.504, 2.949, 9.127], [10.481, 7.232, 6.836], [4.666, 1.448, 22.974], [2.672, 10.02, 16.656], [1.164, 8.169, 24.364], [1.161, 9.423, 22.781], [6.324, 3.021, 20.122], [6.412, 5.584, 23.264], [10.311, 0.03, 16.852], [1.166, 6.697, 22.976], [6.412, 4.21, 24.734], [8.16, 9.425, 22.781], [9.913, 5.586, 23.264], [4.665, 2.917, 24.366], [2.612, 4.427, 15.992], [1.13, 3.834, 20.731], [10.18, 1.136, 18.738], [9.842, 5.142, 20.917], [8.163, 6.7, 22.974], [10.391, 2.41, 20.323], [4.951, 9.373, 13.719], [1.166, 4.171, 22.784], [9.51, 9.359, 14.677], [6.439, 0.237, 21.152], [2.974, 6.543, 19.425], [1.413, 9.267, 20.706], [2.551, 3.578, 17.788], [2.915, 1.77, 24.791], [2.913, 4.21, 24.742], [4.059, 4.608, 18.794], [7.849, 4.23, 20.599], [9.909, 1.771, 24.791], [2.915, 7.021, 24.792], [6.347, 5.422, 21.115], [2.904, 0.122, 21.199], [6.137, 0.315, 14.475], [7.879, 5.471, 18.998], [6.413, 9.461, 24.739], [8.164, 1.453, 22.965], [4.664, 6.699, 22.972], [7.645, 0.742, 15.897], [9.911, 0.335, 23.265], [4.526, 3.893, 20.634], [6.412, 7.018, 24.791], [9.913, 7.021, 24.79], [4.669, 9.424, 22.779], [4.66, 4.172, 22.783], [2.913, 0.335, 23.264], [6.252, 8.382, 20.44], [0.801, 2.58, 17.559], [1.162, 1.448, 22.981], [4.667, 9.756, 20.595], [4.665, 8.169, 24.364], [9.973, 10.271, 21.05], [2.914, 9.462, 24.733], [8.163, 2.919, 24.36], [8.46, 9.613, 16.633], [8.424, 10.489, 18.743], [8.163, 4.177, 22.778], [6.418, 1.768, 24.788], [8.162, 8.169, 24.365], [9.912, 4.212, 24.735], [6.416, 0.332, 23.263], [2.851, 2.847, 20.334], [1.161, 10.136, 18.941], [9.967, 6.481, 19.117], [8.093, 9.592, 20.587], [5.078, 0.326, 16.214], [1.163, 2.92, 24.368], [4.93, 6.891, 18.627], [2.914, 5.582, 23.268], [9.908, 9.462, 24.736], [1.423, 4.977, 19.039], [2.893, 7.933, 13.586], [3.023, 5.376, 21.162], [9.97, 8.105, 17.786], [7.455, 9.715, 11.522], [8.238, 4.564, 13.198], [2.299, 7.56, 17.781], [7.008, 8.84, 15.2], [6.448, 2.46, 17.46], [0.984, 7.373, 20.099], [7.494, 8.224, 12.689], [3.636, 1.962, 17.535], [1.117, 8.904, 17.152], [5.012, 6.761, 10.963], [3.309, 8.216, 20.494], [4.556, 7.555, 15.88], [2.703, 0.215, 13.223], [8.61, 7.703, 20.059], [0.889, 7.89, 15.524], [9.932, 5.396, 17.336], [10.373, 1.092, 13.647], [9.692, 3.717, 16.707], [6.72, 7.106, 19.111], [4.873, 1.682, 13.508]]}, "structure_after_r2SCAN": {"cell_angstrom": [10.5, 10.5, 30.0], "elements": "O O O O O O O O O O Si O O Si O Si O Si Si Si O O Si O Si Si O O O O O O O O O Si Si Si Si O O O O Si Si Si Si O O O O O O Si O Si Si Si O Si Si O O O Si O O O O O O O O O Hf O O Hf O O O O Hf Hf O Hf Hf O O O O O O O Hf Hf Hf O O O Hf O O O O Hf O O O O O Hf Hf O O O O Hf O O O Hf Hf O O Hf Hf O O O Hf O Hf O O Hf Hf O Hf O Hf O O O O O Nb Ba O O Ba O O O Nb O O Ba O O O O Ba Nb Nb O", "tags": "1111110101100110011011001100011111101000000011001010110101000101010000002122121222221111211211111221122111122212122222112121221122222111112122111111111111111111111111", "positions_angstrom": [[1.903, 5.692, 13.501], [7.007, 8.648, 17.605], [9.344, 10.047, 10.933], [1.316, 0.466, 10.188], [8.835, 7.301, 14.62], [0.281, 4.005, 14.927], [4.453, 9.65, 6.97], [7.593, 0.56, 12.892], [8.537, 1.467, 6.521], [7.673, 6.541, 10.559], [1.782, 7.12, 12.755], [7.376, 3.233, 5.208], [0.946, 4.693, 7.21], [3.298, 2.024, 12.869], [5.98, 0.302, 10.895], [6.876, 3.673, 9.132], [5.668, 2.308, 6.733], [3.69, 0.868, 16.977], [1.475, 2.108, 10.544], [7.638, 4.477, 6.249], [7.817, 4.238, 10.29], [6.982, 2.092, 9.479], [7.037, 1.801, 5.993], [3.736, 7.984, 9.029], [1.81, 4.408, 14.5], [10.417, 10.302, 9.716], [4.227, 7.091, 6.622], [0.634, 2.072, 6.802], [2.06, 8.692, 7.103], [6.777, 8.686, 10.042], [2.948, 2.317, 11.313], [2.33, 7.031, 11.227], [6.257, 6.776, 14.466], [0.31, 2.442, 11.555], [8.597, 3.365, 18.037], [10.15, 5.696, 7.234], [7.328, 7.915, 14.25], [1.544, 3.213, 7.539], [5.978, 0.838, 9.38], [6.539, 0.26, 5.616], [0.088, 8.867, 8.936], [5.784, 6.479, 8.599], [7.687, 3.846, 7.747], [4.573, 2.698, 7.859], [3.498, 9.586, 12.85], [3.645, 7.793, 10.614], [0.469, 8.68, 7.354], [9.09, 5.178, 6.108], [3.634, 9.275, 11.279], [5.279, 3.87, 8.774], [0.322, 7.817, 12.994], [10.352, 9.984, 6.578], [9.8, 5.449, 11.502], [6.306, 7.16, 9.994], [9.738, 0.863, 8.708], [10.237, 8.134, 14.484], [5.798, 6.813, 6.991], [8.917, 5.514, 10.218], [4.536, 1.378, 8.815], [9.944, 0.983, 7.108], [3.575, 8.362, 7.44], [8.096, 4.1, 15.472], [6.461, 5.6, 6.162], [2.453, 3.063, 13.828], [6.073, 9.755, 6.833], [4.188, 10.687, 18.359], [9.519, 5.755, 8.727], [6.605, 8.215, 6.681], [3.15, 3.108, 7.198], [6.627, 10.364, 8.249], [1.504, 2.949, 9.127], [10.481, 7.232, 6.836], [4.487, 2.119, 22.622], [2.385, 10.684, 16.28], [0.984, 8.84, 24.012], [0.982, 10.094, 22.429], [6.147, 3.618, 19.808], [6.233, 6.256, 22.912], [10.033, 0.784, 16.759], [0.987, 7.368, 22.624], [6.233, 4.881, 24.382], [7.981, 10.096, 22.429], [9.734, 6.257, 22.912], [4.486, 3.588, 24.014], [2.596, 4.821, 15.867], [0.862, 4.512, 20.403], [9.918, 1.702, 18.698], [9.702, 5.884, 20.648], [7.984, 7.371, 22.622], [9.82, 3.267, 20.263], [4.907, 9.613, 13.615], [0.987, 4.843, 22.432], [9.855, 9.667, 14.935], [6.225, 0.859, 20.799], [2.728, 7.213, 19.15], [1.265, 9.896, 20.372], [2.444, 4.043, 17.704], [2.736, 2.441, 24.44], [2.734, 4.882, 24.39], [3.944, 5.217, 18.476], [7.832, 4.648, 20.205], [9.729, 2.442, 24.439], [2.736, 7.692, 24.44], [6.203, 6.002, 20.741], [2.753, 0.787, 20.847], [6.077, 0.641, 14.261], [7.771, 6.034, 18.741], [6.234, 10.132, 24.387], [7.985, 2.124, 22.614], [4.484, 7.371, 22.62], [7.493, 1.224, 15.654], [9.732, 1.006, 22.913], [4.412, 4.558, 20.306], [6.233, 7.69, 24.439], [9.734, 7.692, 24.438], [4.49, 10.095, 22.427], [4.481, 4.844, 22.431], [2.734, 1.006, 22.912], [6.068, 8.931, 20.324], [0.603, 3.193, 17.703], [0.983, 2.119, 22.629], [4.474, 10.316, 20.276], [4.486, 8.84, 24.012], [9.763, 11.018, 20.655], [2.734, 10.133, 24.381], [7.984, 3.59, 24.008], [8.288, 10.137, 16.587], [8.13, 11.09, 18.52], [7.984, 4.848, 22.426], [6.239, 2.439, 24.437], [7.983, 8.841, 24.013], [9.733, 4.884, 24.383], [6.236, 1.004, 22.911], [2.609, 3.546, 19.942], [0.967, 10.795, 18.657], [9.775, 7.111, 18.818], [7.85, 10.154, 20.32], [4.919, 0.722, 15.957], [0.984, 3.592, 24.016], [4.715, 7.528, 18.506], [2.735, 6.254, 22.917], [9.729, 10.133, 24.384], [1.233, 5.679, 18.752], [2.794, 8.231, 13.483], [2.846, 6.016, 20.842], [9.752, 8.772, 17.548], [7.538, 9.782, 11.457], [7.84, 5.028, 13.035], [2.109, 8.414, 17.625], [7.051, 9.275, 15.086], [6.252, 3.026, 17.088], [0.765, 8.033, 19.819], [7.495, 8.34, 12.675], [3.519, 2.453, 17.277], [0.854, 9.567, 16.75], [5.014, 6.976, 10.999], [3.08, 8.822, 20.322], [4.328, 7.947, 15.778], [2.689, 0.48, 13.142], [8.419, 8.292, 19.832], [0.957, 7.947, 15.53], [9.744, 5.941, 17.068], [10.116, 1.52, 13.642], [9.553, 4.225, 16.555], [6.517, 7.595, 19.024], [4.855, 2.008, 13.335]]}, "run_times": ["melt and quench of 2 cells with the learned potential PET-MAD, 64 runs (166 atoms): 2,887 to 5,037 s each on 4 vCPUs (AMD EPYC, Intel Xeon).", "r²SCAN relaxation, 128 runs (166 atoms): 111 to 1,310 s each on 16 vCPUs (AMD EPYC, Intel Xeon).", "HSE06 single point, 4 runs (166 atoms): 377 to 458 s each on 16 vCPUs (AMD EPYC)."]}